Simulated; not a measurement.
{"material": "amorphous SiO₂/largely crystalline HfO₂ with an oxide layer of 50% V and 50% W", "family": "dipole layers between amorphous silica and largely crystalline hafnia", "design": {"dopant": "V", "codopant": "W", "share": 50}, "added_cations_1e14_per_cm2": {"V": 3.63, "W": 3.63}, "method": "Learned potentials made this structure. NEP89 quenched the two films, and PET-MAD relaxed them, and then, with every mass set to 25 u, melted the middle of the stack at 5000 K, held it at 3200 K for 4.5 ps, cooled it to 1400 K in 9 ps and then to 100 K, and relaxed it. r²SCAN at 500 eV (PAW, Γ point, dipole correction) then relaxed it for up to 12 steps, towards 0.12 eV/Å. Atoms tagged 0 stayed where the potentials put them, and those tagged 2 moved as one body. The undoped stacks' and crystalline oxides' values were calculated beforehand in the DFT code, with the same PAW files. A threshold shift is the vacuum step of a blank, which is the same stack with a layer of HfO₂, less this stack's. Each film's order is measured by the strongest Bragg peak of its outermost 12 cations, which is 1 in a perfect crystal. With only that many atoms, even a glass has a sizeable peak by chance. They are mostly atoms that are held during the melt, so either film can be less ordered nearer the layer. A cell counts only if a chain of bonds to oxygen joins the silica to the hafnia. By our own rule, a bond is within 1.25 times the sum of two covalent radii, or 3.1 Å for Ag, Cd, Hg, Tl, Pb, Bi and Po. This test wasn't applied to the blank's cells, or to those of the check against measurements.", "check_against_measurements": "This method missed its check: for six elements, differences between mean shifts were 0.32 V off, where 0.25 was allowed and predicting no change gives 0.44. That supports a large change's direction, and not its size. The other quantities are unchecked. No measured shift was compared for V. No measured shift was compared for W.", "limits": "There is no silicon channel, gate metal or fixed charge, and the layer was put at the interface by hand. The potentials have no explicit long-range electrostatics. PET-MAD's energies favour large dipoles more than r²SCAN's do, so it probably exaggerates differences between layers. The slab's free faces can set its gap. The melt's height is fixed by an assumed volume for each oxide, which the added thickness mostly repeats.", "zero_of_the_shifts": "The blank only adds HfO₂ to HfO₂, which should shift nothing, yet its vacuum step lies 0.26 ± 0.05 V from that of the stack with no layer, for an unknown cause. So the zero of these shifts is unsure by about that much, and those from the blank were mostly more negative than the measured ones. This layer's mean shift is negative from the blank and positive from the stack with no layer, so the calculation doesn't show which way it moves a threshold.", "threshold_shift_of_all_cells_V": {"mean": -0.227, "standard_error": 0.069, "cells": 107, "mean_from_the_stack_with_no_layer": 0.031}, "r2SCAN": {"vacuum_step_hafnia_less_silica_eV": -1.284, "slab_gap_eV": 2.613, "highest_filled_state_shares": {"O": 0.94, "Si": 0.0, "Hf": 0.06, "W": 0.0, "V": 0.0}, "lowest_empty_state_shares": {"O": 0.27, "Si": 0.0, "Hf": 0.03, "W": 0.01, "V": 0.69}, "threshold_shift_V": -0.005, "largest_force_left_eV_per_angstrom": 0.108, "dopants": {"V": {"effective_coordination_number": 3.62, "oxygen_bond_angstrom": 1.702, "share_of_its_oxygens_on_Si": 0.2, "share_of_its_oxygens_on_Hf": 0.47}, "W": {"effective_coordination_number": 4.23, "oxygen_bond_angstrom": 1.807, "share_of_its_oxygens_on_Si": 0.06, "share_of_its_oxygens_on_Hf": 0.65}}, "strongest_Bragg_peak_of_the_outermost": {"Hf": 1.0, "Si": 0.54}, "fewest_bonds_to_cut_to_part_the_films": 3, "Si_O_Si_bridges": 45, "oxygens_on_one_Si": 6, "O_O_bonds": 0}, "structure_from_the_learned_potentials": {"cell_angstrom": [10.5, 10.5, 30.0], "elements": "O O O Si O Si Si Si Si O O O Si O O Si O O Si O Si O O Si O Si O Si O Si O O O O O Si O O Si O Si O O O O O O Si O O O O O O O Si O Si Si Si Si O Si O O O O O Si O O O O Hf O Hf Hf O O O O O O O O O Hf Hf O O O Hf O Hf O O O O Hf O Hf O O O Hf O Hf Hf O O O O Hf Hf Hf O Hf Hf O Hf O O O Hf Hf Hf O O O Hf O Hf O O O O O O O O Hf O O O O O O W O W W W O O O V O V O V O O O O V O O O O O O O O O", "tags": "101001111001011111000011000010001111110101010010000100011110101101010100221221221222211121211122222122112111212212211112111122121221112121111222111111111111111111111111111111", "positions_angstrom": [[2.691, 5.14, 9.982], [8.64, 5.703, 7.354], [2.246, 9.791, 8.971], [5.654, 4.928, 6.544], [6.681, 10.021, 8.653], [5.999, 0.98, 8.946], [0.522, 4.195, 11.605], [2.4, 6.181, 11.215], [1.459, 4.724, 9.02], [6.353, 4.644, 7.99], [8.553, 8.902, 7.235], [1.733, 3.081, 11.809], [1.719, 0.686, 8.335], [9.227, 9.259, 12.283], [5.874, 4.506, 10.992], [9.912, 0.081, 12.96], [4.684, 0.789, 9.865], [0.175, 0.897, 11.81], [2.967, 1.622, 5.766], [2.766, 3.223, 5.454], [8.082, 9.222, 8.733], [2.188, 3.916, 7.823], [8.09, 7.946, 9.804], [1.46, 1.587, 11.16], [8.873, 7.211, 5.206], [7.969, 4.474, 8.2], [9.904, 9.843, 5.194], [2.728, 4.519, 6.408], [7.53, 2.976, 12.112], [0.227, 0.651, 5.735], [0.451, 7.987, 6.576], [4.494, 1.259, 5.272], [10.03, 4.612, 17.918], [8.995, 10.126, 9.768], [8.154, 4.307, 9.786], [2.989, 8.373, 9.21], [1.336, 1.672, 9.548], [6.833, 9.561, 11.246], [8.563, 2.838, 5.813], [2.662, 0.656, 11.534], [8.208, 5.837, 5.783], [6.852, 2.083, 9.778], [2.876, 1.287, 7.36], [3.507, 5.78, 12.287], [8.455, 3.114, 7.426], [5.592, 3.574, 5.678], [9.896, 3.691, 12.634], [9.53, 8.482, 6.022], [0.432, 0.506, 7.351], [6.58, 5.996, 5.736], [1.726, 0.815, 5.073], [2.299, 7.638, 10.513], [4.114, 5.325, 6.67], [0.811, 6.047, 8.362], [7.326, 1.817, 5.397], [8.362, 9.145, 10.959], [4.612, 9.864, 12.099], [4.245, 0.803, 11.454], [5.38, 8.815, 11.153], [1.43, 6.865, 7.11], [8.68, 2.796, 13.199], [1.761, 5.754, 5.959], [7.074, 3.417, 10.636], [0.296, 4.085, 9.975], [8.563, 4.352, 5.127], [5.616, 7.386, 11.851], [5.712, 1.647, 7.511], [4.554, 8.524, 9.735], [5.797, 2.002, 5.94], [9.593, 7.381, 14.582], [2.737, 7.598, 7.74], [9.898, 2.016, 5.431], [8.143, 3.083, 23.113], [9.617, 10.082, 24.498], [0.369, 3.019, 19.758], [9.619, 3.082, 24.498], [1.78, 8.332, 23.395], [9.471, 5.151, 20.646], [0.413, 4.83, 24.865], [2.893, 6.582, 23.11], [0.128, 9.982, 14.263], [5.614, 6.584, 22.916], [8.472, 1.333, 24.926], [3.221, 4.832, 24.924], [8.141, 6.585, 23.114], [9.643, 2.153, 17.116], [3.761, 0.857, 18.245], [0.498, 6.536, 20.847], [0.412, 8.332, 24.868], [5.502, 10.251, 18.689], [5.613, 10.082, 22.917], [5.252, 9.83, 20.768], [2.566, 1.261, 14.511], [5.942, 3.055, 20.77], [0.366, 3.081, 22.91], [5.661, 1.331, 24.873], [2.895, 3.082, 23.11], [8.472, 8.334, 24.927], [4.367, 3.081, 24.5], [2.731, 9.999, 17.03], [7.03, 1.333, 23.402], [3.22, 1.333, 24.923], [6.529, 1.192, 21.287], [6.737, 4.914, 21.354], [7.032, 4.833, 23.4], [4.512, 8.096, 21.072], [8.238, 5.2, 19.05], [1.465, 10.146, 20.673], [0.364, 10.081, 22.911], [7.844, 3.195, 19.879], [0.364, 6.582, 22.911], [8.473, 4.834, 24.925], [8.645, 9.736, 20.496], [7.028, 8.333, 23.403], [1.782, 4.83, 23.395], [1.909, 1.536, 21.341], [6.835, 9.664, 17.135], [2.593, 3.24, 20.327], [4.412, 2.272, 19.672], [4.364, 10.081, 24.501], [6.255, 7.736, 17.169], [3.289, 10.221, 19.963], [1.667, 4.869, 21.292], [5.128, 6.224, 20.801], [1.781, 1.332, 23.394], [9.617, 6.582, 24.498], [1.649, 8.265, 21.338], [5.662, 4.831, 24.87], [8.263, 3.307, 14.704], [4.365, 6.58, 24.5], [5.616, 3.081, 22.916], [4.355, 4.051, 12.733], [3.734, 7.313, 16.417], [8.036, 6.085, 12.167], [3.219, 8.332, 24.922], [3.916, 6.507, 19.067], [0.412, 1.333, 24.866], [6.342, 5.995, 19.107], [2.038, 1.895, 18.56], [9.422, 1.008, 21.098], [9.483, 2.947, 21.083], [2.892, 10.082, 23.111], [8.141, 10.083, 23.114], [5.66, 8.332, 24.875], [3.556, 3.778, 14.468], [0.158, 9.778, 19.274], [7.533, 4.036, 17.387], [4.992, 6.464, 17.629], [8.88, 6.985, 18.272], [0.882, 3.439, 17.919], [3.565, 9.017, 15.764], [8.11, 2.669, 16.442], [2.201, 4.432, 18.577], [5.198, 9.742, 15.67], [7.014, 1.305, 16.637], [9.764, 8.779, 15.288], [9.561, 7.979, 20.6], [6.472, 5.89, 12.127], [4.088, 1.989, 16.609], [10.17, 8.122, 18.451], [5.059, 4.938, 16.875], [4.244, 4.41, 20.894], [8.223, 9.415, 15.691], [2.764, 8.901, 14.268], [2.937, 2.496, 15.435], [0.97, 5.718, 11.889], [4.711, 2.179, 12.127], [5.916, 5.067, 13.527], [1.406, 3.182, 16.183], [0.13, 8.547, 16.837], [6.996, 8.785, 21.169], [8.179, 9.66, 18.606], [0.93, 7.116, 18.91], [8.863, 1.216, 13.474]]}, "structure_after_r2SCAN": {"cell_angstrom": [10.5, 10.5, 30.0], "elements": "O O O Si O Si Si Si Si O O O Si O O Si O O Si O Si O O Si O Si O Si O Si O O O O O Si O O Si O Si O O O O O O Si O O O O O O O Si O Si Si Si Si O Si O O O O O Si O O O O Hf O Hf Hf O O O O O O O O O Hf Hf O O O Hf O Hf O O O O Hf O Hf O O O Hf O Hf Hf O O O O Hf Hf Hf O Hf Hf O Hf O O O Hf Hf Hf O O O Hf O Hf O O O O O O O O Hf O O O O O O W O W W W O O O V O V O V O O O O V O O O O O O O O O", "tags": "101001111001011111000011000010001111110101010010000100011110101101010100221221221222211121211122222122112111212212211112111122121221112121111222111111111111111111111111111111", "positions_angstrom": [[2.692, 5.119, 9.983], [8.64, 5.703, 7.354], [2.237, 9.781, 8.972], [5.654, 4.928, 6.544], [6.681, 10.021, 8.653], [6.007, 0.983, 8.946], [0.52, 4.16, 11.611], [2.414, 6.14, 11.229], [1.456, 4.72, 9.021], [6.353, 4.644, 7.99], [8.553, 8.902, 7.235], [1.721, 3.038, 11.82], [1.719, 0.686, 8.335], [9.25, 9.184, 12.28], [5.875, 4.476, 11.011], [9.904, 0.002, 12.996], [4.706, 0.792, 9.885], [0.232, 0.798, 11.873], [2.967, 1.622, 5.766], [2.766, 3.223, 5.454], [8.082, 9.222, 8.733], [2.188, 3.916, 7.823], [8.109, 7.932, 9.78], [1.468, 1.536, 11.185], [8.873, 7.211, 5.206], [7.969, 4.474, 8.2], [9.904, 9.843, 5.194], [2.728, 4.519, 6.408], [7.54, 2.961, 12.115], [0.227, 0.651, 5.735], [0.451, 7.987, 6.576], [4.494, 1.259, 5.272], [10.01, 4.514, 18.034], [8.984, 10.122, 9.783], [8.156, 4.31, 9.788], [2.989, 8.364, 9.213], [1.324, 1.637, 9.573], [6.847, 9.493, 11.273], [8.563, 2.838, 5.813], [2.699, 0.642, 11.546], [8.208, 5.837, 5.783], [6.872, 2.078, 9.776], [2.876, 1.287, 7.36], [3.503, 5.694, 12.311], [8.455, 3.114, 7.426], [5.592, 3.574, 5.678], [9.899, 3.646, 12.649], [9.53, 8.482, 6.022], [0.432, 0.506, 7.351], [6.58, 5.996, 5.736], [1.726, 0.815, 5.073], [2.335, 7.605, 10.529], [4.114, 5.325, 6.67], [0.811, 6.047, 8.362], [7.326, 1.817, 5.397], [8.378, 9.108, 10.956], [4.63, 9.833, 12.109], [4.278, 0.781, 11.477], [5.379, 8.784, 11.149], [1.43, 6.865, 7.11], [8.68, 2.745, 13.209], [1.761, 5.754, 5.959], [7.09, 3.407, 10.639], [0.297, 4.077, 9.979], [8.563, 4.352, 5.127], [5.559, 7.325, 11.807], [5.712, 1.647, 7.511], [4.556, 8.535, 9.72], [5.797, 2.002, 5.94], [9.579, 7.325, 14.72], [2.737, 7.598, 7.74], [9.898, 2.016, 5.431], [7.996, 3.026, 23.315], [9.469, 10.025, 24.699], [0.267, 2.956, 19.908], [9.471, 3.025, 24.699], [1.632, 8.275, 23.596], [9.366, 5.093, 20.759], [0.265, 4.773, 25.067], [2.745, 6.525, 23.312], [0.034, 9.934, 14.356], [5.466, 6.527, 23.118], [8.324, 1.276, 25.128], [3.073, 4.775, 25.126], [7.994, 6.528, 23.316], [9.642, 2.071, 17.159], [3.698, 0.796, 18.44], [0.375, 6.483, 21.036], [0.264, 8.276, 25.07], [5.446, 10.208, 18.857], [5.465, 10.025, 23.118], [5.16, 9.77, 20.959], [2.601, 1.173, 14.71], [5.832, 3.005, 20.957], [0.218, 3.024, 23.111], [5.513, 1.275, 25.075], [2.747, 3.025, 23.311], [8.324, 8.277, 25.128], [4.219, 3.024, 24.702], [2.692, 9.929, 17.228], [6.882, 1.276, 23.603], [3.072, 1.276, 25.125], [6.401, 1.15, 21.488], [6.606, 4.85, 21.576], [6.884, 4.776, 23.602], [4.434, 8.031, 21.244], [8.208, 5.106, 19.127], [1.388, 10.085, 20.855], [0.216, 10.024, 23.112], [7.732, 3.156, 20.063], [0.216, 6.526, 23.113], [8.325, 4.778, 25.127], [8.556, 9.664, 20.644], [6.88, 8.277, 23.605], [1.634, 4.774, 23.596], [1.782, 1.478, 21.535], [6.772, 9.588, 17.29], [2.476, 3.188, 20.542], [4.283, 2.207, 19.884], [4.216, 10.025, 24.702], [6.222, 7.658, 17.347], [3.212, 10.164, 20.157], [1.529, 4.8, 21.49], [5.052, 6.159, 20.972], [1.633, 1.276, 23.595], [9.47, 6.526, 24.699], [1.516, 8.211, 21.536], [5.514, 4.774, 25.072], [8.266, 3.214, 14.734], [4.217, 6.524, 24.702], [5.468, 3.024, 23.117], [4.367, 3.998, 12.816], [3.704, 7.241, 16.596], [8.015, 6.078, 12.167], [3.072, 8.275, 25.124], [3.878, 6.417, 19.224], [0.264, 1.276, 25.067], [6.306, 5.884, 19.27], [1.924, 1.777, 18.737], [9.304, 0.957, 21.249], [9.385, 2.894, 21.251], [2.744, 10.026, 23.312], [7.993, 10.026, 23.315], [5.512, 8.275, 25.077], [3.635, 3.667, 14.571], [0.08, 9.689, 19.466], [7.536, 3.915, 17.467], [4.968, 6.374, 17.795], [8.827, 6.911, 18.385], [0.859, 3.331, 18.071], [3.503, 8.942, 15.947], [8.11, 2.574, 16.482], [2.16, 4.328, 18.761], [5.147, 9.641, 15.835], [7.024, 1.208, 16.716], [9.727, 8.725, 15.429], [9.436, 7.89, 20.74], [6.454, 5.861, 12.134], [4.082, 1.927, 16.811], [10.104, 8.049, 18.602], [5.04, 4.856, 17.016], [4.13, 4.366, 21.08], [8.169, 9.302, 15.841], [2.686, 8.819, 14.457], [2.976, 2.438, 15.596], [0.982, 5.679, 11.9], [4.75, 2.137, 12.186], [5.928, 5.045, 13.554], [1.455, 3.127, 16.337], [0.082, 8.494, 16.992], [6.907, 8.749, 21.35], [8.124, 9.56, 18.749], [0.85, 7.044, 19.099], [8.84, 1.155, 13.427]]}, "notes_on_the_results": {"note": "This is one small cell. Its step scatters from cell to cell by 0.6 to 1.2 V, depending on the layer, so only the mean of many is a prediction. A state's shares are as the DFT code divides it among the atoms, and another division would give other shares. In 26 of the 107 cells in the mean, cutting 3 bonds or fewer would part the two films. The other 81 have a mean shift of −0.27 ± 0.08 V."}, "run_times": ["melt and quench of 2 cells with the learned potential PET-MAD, 64 runs (174 atoms): 2,150 to 5,982 s each on 4 vCPUs (AMD EPYC, Intel Xeon).", "r²SCAN relaxation, 128 runs (174 atoms): 134 to 1,128 s each on 16 vCPUs (AMD EPYC, Intel Xeon).", "HSE06 single point (174 atoms): 727 s on 16 vCPUs (AMD EPYC)."]}